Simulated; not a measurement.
{"formula": "Ba3Ti3O6(BO3)2", "space_group": "P-62m", "property": "Seebeck coefficient against doping and temperature", "of": {"carriers": "electrons"}, "method": {"name": "Boltzmann equation at a constant relaxation time, on HSE06's bands with spin–orbit coupling, as our own script fitted them to its levels and r²SCAN's", "program": "The DFT code and BoltzTraP2 26.3.1"}, "notes": ["BoltzTraP2 interpolated the bands from 82 k-points that symmetry leaves distinct, and misses further points near the edges by about 3 meV.", "Each mass is that of one parabolic band with as many electrons and the same conductivity or Seebeck coefficient.", "While one sign of carrier conducts, the coefficient depends on how the relaxation time changes with energy, and not on its length. The second set of values has scattering in proportion to the density of states, which in doped crystals missed measurements by more, nearly always falling short, and sometimes had the wrong sign.", "The highest power factor is sought among the dopings of 10¹⁷ to 10²¹ per cm³ that give the coefficient the carriers' own sign, and leave the Fermi level within 0.5 eV of the gap.", "Doping only moves the Fermi level in the static crystal's bands, which is crude at 10²¹ per cm³. Phonon drag and polarons are left out, and whether the crystal can be so doped or so heated isn't calculated.", "The remaining notes are on the crystal's structure and ground state.", "The gap in r²SCAN is typically 20 to 30% too narrow, by our tests."], "caution": "Some of these results are doubtful; see the notes after them.", "values": {"net_doping_per_cm3": [1e+18, 1e+19, 1e+20, 1e+21], "seebeck_coefficient_microvolt_per_K": {"300 K": [-542, -347, -169, -40], "600 K": [-639, -441, -248, -69], "900 K": [-681, -483, -286, -96]}, "seebeck_coefficient_with_scattering_by_density_of_states_microvolt_per_K": {"300 K": [-469, -276, -108, -65], "600 K": [-587, -390, -207, -88], "900 K": [-654, -457, -266, -101]}, "seebeck_coefficient_by_axis_microvolt_per_K": {"a": {"300 K": [-518, -322, -134, 40], "600 K": [-580, -381, -183, 29], "900 K": [-609, -411, -211, -4]}, "c": {"300 K": [-552, -357, -181, -46], "600 K": [-654, -457, -263, -76], "900 K": [-694, -495, -298, -102]}}, "conductivity_over_relaxation_time_1e18_per_ohm_m_s": {"300 K": [0.024, 0.24, 2.3, 17], "600 K": [0.021, 0.21, 2.0, 16], "900 K": [0.018, 0.18, 1.8, 15]}, "conductivity_over_relaxation_time_by_axis_1e18_per_ohm_m_s": {"a": {"300 K": [0.01, 0.1, 0.9, 1.9], "600 K": [0.0064, 0.063, 0.56, 1.6], "900 K": [0.0042, 0.041, 0.38, 1.4]}, "c": {"300 K": [0.051, 0.51, 5.0, 48], "600 K": [0.049, 0.49, 4.9, 46], "900 K": [0.047, 0.47, 4.7, 43]}}, "fermi_level_above_the_conduction_band_bottom_eV": {"300 K": [-0.1, -0.03, 0.04, 0.2], "600 K": [-0.25, -0.13, -0.01, 0.2], "900 K": [-0.43, -0.25, -0.07, 0.19]}, "conductivity_mass_in_electron_masses": {"300 K": [1.2, 1.2, 1.2, 1.6], "600 K": [1.4, 1.4, 1.4, 1.7], "900 K": [1.5, 1.5, 1.6, 1.8]}, "seebeck_mass_in_electron_masses": {"300 K": [1.5, 1.5, 1.6, 1.3], "600 K": [1.5, 1.5, 1.6, 1.2], "900 K": [1.4, 1.4, 1.4, 1.1]}, "highest_power_factor_over_relaxation_time_1e10_W_per_m_K2_s": {"300 K": 7.0, "600 K": 15, "900 K": 20}, "doping_at_that_power_factor_per_cm3": {"300 K": 3e+20, "600 K": 3e+20, "900 K": 4e+20}, "seebeck_coefficient_at_that_power_factor_microvolt_per_K": {"300 K": -114, "600 K": -164, "900 K": -177}, "gap_of_these_bands_eV": 3.72}, "structure": {"cell": {"a": 8.8, "c": 3.814}, "sites": [["Ba", "3f", 0.4041, 0, 0], ["Ti", "3g", 0.7657, 0, 0.5], ["B", "2d", "1/3", "2/3", 0.5], ["O", "3f", 0.7363, 0, 0], ["O", "3g", 0.1855, 0, 0.5], ["O", "6k", 0.1858, 0.6813, 0.5]], "relaxed_in": "r²SCAN", "starting_structure": "a measured one from the Crystallography Open Database"}, "ground_state": {"method": "r²SCAN", "program": "dft", "energy_above_hull_meV_per_atom": 14, "magnetic_order": "none"}, "notes_on_the_results": {"notes": ["The bands are r²SCAN's, corrected by a fit to HSE06's own levels at 36 k-points. Near the edges the fit misses a point that is left out of it by about 4 meV, on average.", "The bands have a gap of 3.72 eV, against a gap of 2.63 eV in r²SCAN with spin–orbit coupling.", "Within 0.3 eV of their bottom, the conduction bands have minima at Γ (one valley).", "The values without an axis are for grains of all orientations side by side. It can conduct under 5% as well in the plane of a and b as it does at best, so the coefficient there is of little use."], "on_the_method": {"known_error": "In our only tests with gaps over 1 eV in r²SCAN, on three oxides and TiCoSb, whose gaps reach 2.2 eV, it fell short of all 14 measured coefficients, typically by a third."}}, "run_times": {"this_property": ["r²SCAN+SOC single point with band energies, 5 runs (20 atoms, 54 k-points): from 26 s (bands at 9 k-points) to 66 s (bands at 76 k-points) on 16 vCPUs (AMD EPYC), summing to 3.3 min.", "Gaussian-process model of a hybrid's correction to the bands, 3 runs: 2 to 3 s each on 4 vCPUs (AMD EPYC), summing to 8 s.", "HSE06+SOC single point with band energies, 3 runs (20 atoms, 20 k-points, light settings): from 4.8 min (bands at 9 k-points) to 9.5 min (bands at 12 k-points) on 16 vCPUs (AMD EPYC), summing to 20 min.", "BoltzTraP2, band interpolation and Boltzmann transport (20 atoms, 30 bands, 82 irreducible k-points): 8 s on 4 vCPUs (AMD EPYC).", "BoltzTraP2, band interpolation and search for valleys (20 atoms, 30 bands, 82 irreducible k-points): 3 s on 4 vCPUs (AMD EPYC).", "Together these used 6.3 vCPU-hours."]}}